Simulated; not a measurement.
{"formula": "Ca2Pt4Ga3Sn", "space_group": "P-4m2", "property": "Mössbauer parameters", "of": {"nucleus": "119Sn"}, "method": {"name": "r²SCAN", "program": "dft", "known_error": "In our tests its isomer shifts missed 27 measured ones by 0.12 mm/s on average, and its splittings were typically a quarter off, and too large for tin(II)."}, "notes": ["The parameters are for atoms at rest. Velocities are for the γ ray of 23.87 keV. The splitting has the sign of eQVzz, for the excited level's tabulated quadrupole moment Q of −132 mb (Stone, IAEA, INDC(NDS)-0833, 2021).", "The isomer shift is against CaSnO₃ or SnO₂, from the density at the nucleus by a straight line that is fitted to the measured shifts of 27 sites. How well it ranks similar crystals hasn't been tested.", "Spin–orbit coupling is left out, which can move the gradients at and beside Pt and Sn. In our tests it moved some heavy elements' by next to nothing, and Bi's in Bi₂Se₃ by over half."], "values": {"sites": {"Sn": {"isomer_shift_mm_per_s": 1.61, "quadrupole_splitting_mm_per_s": 0.83, "Vzz_1e21_V_per_m2": -10.0, "asymmetry": 0, "Vzz_axis": "along c"}}}, "structure": {"cell": {"a": 4.203, "c": 10.956}, "sites": [["Ca", "2g", 0, 0.5, 0.2439], ["Pt", "1a", 0, 0, 0], ["Pt", "1b", 0.5, 0.5, 0], ["Pt", "2g", 0, 0.5, 0.6462], ["Ga", "1c", 0.5, 0.5, 0.5], ["Ga", "2g", 0, 0.5, 0.8707], ["Sn", "1d", 0, 0, 0.5]], "relaxed_in": "r²SCAN", "starting_structure": "a calculated one from the Alexandria database"}, "ground_state": {"method": "r²SCAN", "program": "dft", "energy_above_hull_meV_per_atom": 25, "magnetic_order": "none"}, "notes_on_the_results": {"notes": ["By Löwdin's projections, Sn's valence shell holds 1.29 s and 2.72 p electrons, of which the p orbital along the axis of Vzz holds 1.03 electrons, and the two across it 0.84 each on average. These counts move charge from anions to cations, so they compare only between sites with like neighbours, and to about 0.03 electron. In our tests an imbalance of under 0.2 electron followed the gradient poorly. In a few test crystals an s electron was worth about +3.6 mm/s of shift, and a p electron −0.4."]}, "run_times": {"this_property": ["r²SCAN single point with electric field gradients (10 atoms, 1,960 k-points): 22 s on 16 vCPUs (AMD EPYC).", "r²SCAN single point with electric field gradients (10 atoms, 968 k-points): 52 s on 4 vCPUs (AMD EPYC).", "r²SCAN single point (10 atoms, 432 k-points): 37 s on 4 vCPUs (AMD EPYC).", "Together these used 12 vCPU-minutes."]}}